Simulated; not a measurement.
{"step": "H2* + I* → HI* + H*", "face": "Mo₃Si(110)", "about": "Part of a network of reactions for the thermal atomic layer deposition of Mo3Si on itself. The slab was cut from the crystal at rev-vdW-DF2's lattice (a = 4.891 Å), and is 6.7 Å thick, with its lowest 44% of atoms held and Si outermost. In rev-vdW-DF2 it had the lowest surface energy of 15 endings of 5 low-index faces that aren't polar, each in its smallest cell, at chemical potentials midway between those of the film's equilibria with its two neighbouring solids. In rev-vdW-DF2's tests of this slab with Cl, CO and an adatom, a finer k-mesh than the energies' moved an energy of adsorption by up to 0.008 eV (0.5%), a wider cell (where the site was the same) by 0.005 eV (0.3%), and more held layers by 0.05 eV (3.1%), where the percentages are of those energies' mean size.", "method": "Plane-wave PAW DFT in our DFT code. rev-vdW-DF2 made the structures and vibrations, from starts that learned potentials proposed, and r²SCAN+rVV10, optB88-vdW and RPBE are single points on those structures. optB88-vdW is close kin to rev-vdW-DF2, so their agreement shows little, and RPBE has no dispersion, so it binds large fragments too weakly. A star marks what is adsorbed. Each fragment is alone in its cell on a clean face, where a film that grows is crowded and rough. Energies are electronic, with no zero-point energy unless they say so. The slab is Mo48Si24, with its lowest 32 atoms held, in a cell of 1.35 nm² by 25 Å, with a dipole correction. Its k-mesh is 2×2 shifted for structures and 3×3 shifted for energies, which are extrapolated from a Gaussian smearing of 0.2 eV. Each energy had a search for lower electronic states. rev-vdW-DF2's also tested for a magnet, and the other methods have spin only where it found one. Wavenumbers are with the slab held still, so by the reduced mass the stretch of a bond to one of its atoms is too low, by up to about half where that atom is much the lighter. Reactants and products are each at their lowest found, and apart, from runs that aren't among those timed here. For a metal complex that any cycle doses, a whole silane, H2, O2, O3 and N2O, that is only among the forms in which it lands from the gas. Atoms count as bonded within 1.22 times the sum of their covalent radii plus 0.1 Å, and hollows of different stacking aren't told apart.", "search": "The learned potential PET-MAD began 18 scans and 40 guesses with the bonds half made, and refined the lowest, which it also tried at 24 other places. Another learned potential climbed from 32 copies of the lowest tops. DFT tried 4 of the lowest paths, and a lower one may exist. Moves between sites and conformers are taken to be faster than the step. One calculator jumped between all these structures, which is the likely cause of any warning on its trajectory's energy.", "known_errors": ["Against 15 barriers of small molecules on Ru, Rh, Ir and NiAl, derived from measurements (three are those of functionals that match molecular beams, one of them RPBE), the mean absolute error was 0.41 eV (46% of the mean size) in rev-vdW-DF2, 0.50 (55%) in r²SCAN+rVV10, 0.35 (39%) in optB88-vdW and 0.16 (18%) in RPBE. On average rev-vdW-DF2 put the 7 from the gas 0.56 eV (77%) too low, the 5 splittings on the surface 0.29 eV (31%) too low and the 3 recombinations 0.28 eV (22%) too high. In rev-vdW-DF2, 29 differences between them of over 0.2 eV (0.87 on average) were 58% off, and 86% had the right sign. So rev-vdW-DF2 missed our pass mark (0.2 eV and 25%, with differences under 50% off and 85% right in sign). RPBE met it. Trends between faces are barely tested. No measured case had a halogen, a precursor or a large ligand, or was on Mo or a silicide.", "A random 162 steps were searched again on PET-MAD alone, about three times as hard and from another seed. In rev-vdW-DF2 its top was over 0.1 eV lower (about 14% of a typical barrier) in 24, and that much higher in 11. Only 10 of the lower ones were converged saddles that lead to the products, and those were at most 0.5 eV lower.", "As a test of the program alone, VASP made r²SCAN+rVV10 single points on the same structures for 1099 steps of smaller fragments without spin. Its barriers differed from our DFT code's by a mean 0.004 eV (0.6% of their mean size), and by at most 0.03."], "outcome": "The top is a saddle that was converged on DFT's forces, with a negative curvature along its mode. DFT relaxations from its two sides gave the structures before and after it. Those could stop at 0.05 eV/Å, so either may be a shelf and no true minimum.", "top_above_the_reactants_eV": {"rev-vdW-DF2": 1.11, "r²SCAN+rVV10": 1.19, "optB88-vdW": 1.09, "RPBE": 1.11, "range": "0.10 eV, 9% of their mean size (0.10 eV without RPBE)"}, "reaction_energy_eV": {"rev-vdW-DF2": 1.18, "r²SCAN+rVV10": 1.2, "optB88-vdW": 1.22, "RPBE": 1.19, "range": "0.04 eV, 3% of their mean size (0.04 eV without RPBE)", "signs": "agree"}, "rates": {"about": "By transition-state theory, at kT/h over the highest in free energy of the top and the two sides, with no tunnelling, diffusion or count of equivalent paths. Where two fragments meet, a constant is per site, and is to be multiplied by both coverages. The adsorbate's atoms vibrate harmonically on a rigid slab, with imaginary modes and those under 50 cm⁻¹ raised to that, which understates the entropy of what is loosely bound.", "°C": [200, 300, 400], "forward": {"rev-vdW-DF2_zero_point_change_to_the_top_eV": -0.08, "rev-vdW-DF2_prefactor_over_the_top_at_300_°C_per_s": "2.7e+12", "log10_rate_constant_per_s": {"rev-vdW-DF2": [1.1, 3.2, 4.8], "r²SCAN+rVV10": [0.5, 2.6, 4.1], "optB88-vdW": [0.6, 2.9, 4.5], "RPBE": [1.0, 3.1, 4.7], "range": [0.6, 0.6, 0.7], "range_without_RPBE": [0.6, 0.6, 0.7]}}, "backward": {"rev-vdW-DF2_zero_point_change_to_the_top_eV": -0.03, "rev-vdW-DF2_prefactor_over_the_top_at_300_°C_per_s": "2.2e+12", "log10_rate_constant_per_s": {"rev-vdW-DF2": [13.0, 13.1, 13.1], "r²SCAN+rVV10": [12.7, 12.7, 12.7], "optB88-vdW": [13.0, 13.1, 13.1], "RPBE": [13.0, 13.1, 13.1], "range": [0.3, 0.4, 0.4], "range_without_RPBE": [0.3, 0.4, 0.4]}}}, "in_rev-vdW-DF2": {"apart": {"H2*": "H to 1 Mo (×2)", "I*": "I to 1 Mo and 1 Si", "H*": "H to 3 Mo", "HI*": "I to 1 Mo"}, "along_the_path": {"before": {"eV_against_the_top_on_the_structures_mesh": -1.11, "parting_H1–H2_Å": 0.84, "forming_H2–I3_Å": 3.21, "bonded": "H to 1 Mo (×2); I to 1 Mo and 1 Si"}, "top": {"eV_against_the_top_on_the_structures_mesh": 0.0, "parting_H1–H2_Å": 2.08, "forming_H2–I3_Å": 1.66, "bonded": "H to 1 Mo; I to 1 Mo"}, "after": {"eV_against_the_top_on_the_structures_mesh": -0.01, "parting_H1–H2_Å": 2.63, "forming_H2–I3_Å": 1.66, "bonded": "H to 1 Mo; I to 1 Mo"}}, "at_the_top": {"bonds_to_the_slab_Å": {"H1–Mo(s)": [1.75], "I3–Mo(s)": [2.92]}, "own_bonds_Å": {"H2–I3": 1.66}, "bader_charge_e": -0.27, "bader_charges_e": {"H1": -0.34, "H2": -0.02, "I3": 0.09}, "work_function_eV": {"clean": 4.7, "with_it": 4.48}, "d_band_centre_of_the_bonded_atoms_when_clean_eV": -0.28, "largest_move_of_a_slab_atom_Å": 0.16, "wavenumbers_cm-1": "45i 41 81 213 389 495 526 1615 1978", "structure_Å": "H1 0.00 0.00 1.29; H2 0.07 -1.59 2.62; I3 0.65 -3.13 2.43; Mo(s) 0.01 0.09 -0.46; Mo(s) 0.81 -2.98 -0.48"}}, "notes": ["In rev-vdW-DF2, optB88-vdW, RPBE the top lies below the reactants or the products, so the barrier is only the rise to the higher of those."], "run_times": ["a search for a fragment's poses with the learned potential PET-MAD (74 atoms): 199 s on 16 vCPUs (AMD EPYC).", "a search for a step's saddles with the learned potential PET-MAD (75 atoms): 1,952 s on 16 vCPUs (AMD EPYC).", "rev-vdW-DF2 search for a saddle and its ends in our DFT code, with the learned potential PET-MAD choosing the steps, 2 runs (75 atoms): 494 to 755 s each on 16 vCPUs (AMD EPYC).", "rev-vdW-DF2 relaxation of a slab in our DFT code (72 atoms): 31 s on 16 vCPUs (AMD EPYC).", "rev-vdW-DF2 single point on a slab in our DFT code, with a search for lower electronic states, 3 runs (72 to 75 atoms): 15 to 968 s each on 16 vCPUs (AMD EPYC).", "r²SCAN+rVV10 single point on a slab in our DFT code, with a search for lower electronic states, 2 runs (72 to 75 atoms): 108 to 247 s each on 16 vCPUs (AMD EPYC).", "optB88-vdW single point on a slab in our DFT code, with a search for lower electronic states, 2 runs (72 to 75 atoms): 43 to 75 s each on 16 vCPUs (AMD EPYC).", "RPBE single point on a slab in our DFT code, with a search for lower electronic states, 2 runs (72 to 75 atoms): 35 to 57 s each on 16 vCPUs (AMD EPYC).", "searches for saddles and their ends with a learned potential, and not DFT (75 atoms): 16 s on one shared H100.", "rev-vdW-DF2 force constants of an adsorbate by finite differences in our DFT code (75 atoms): 483 s on 16 vCPUs (AMD EPYC)."]}